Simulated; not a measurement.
{"formula": "CsCO2N5", "space_group": "C2/c", "property": "orbital make-up of the electronic states", "method": {"name": "r²SCAN, with Löwdin's projections of the states", "program": "our DFT code", "known_error": "In our tests on 61 crystals, our DFT code and VASP agreed within 0.05 eV on a centre and 1 point on a share nine times in ten, but another choice of orbitals often changes a share by 10 to 60% of itself, and typically moves a centre by 0.1 eV, or by 0.3 for an early metal's d and 0.7 for a metal's p."}, "notes": ["Our DFT code projects the states on free atoms' orbitals, made orthogonal by Löwdin's method, and our own script averages over energy, so counts and shares are approximate.", "A shell's centre is the mean energy of the middle 80% of its filled states, over all its element's atoms, and its marks are the means around their 10% and 90% points. Its count includes its share of the bonds, so a formally empty shell has one too.", "What a shell has below the lowest energy that is counted, as in the 2s bands of N, O and F, is left out, so its count can be short.", "Energies are from the valence-band top, and states are counted down to −12 eV, or −17 for Cs 5p. A shell may have gaps between its marks, so its centre is a mean and needn't be a level. Weight in a distant band can pull a mark far out, and the centre too.", "The shares of the highest filled and the lowest empty state are means over any states that are degenerate with them. Those within 0.3 eV can differ, since a flatter band nearby can outweigh that state.", "The rest of the states lies in shells that aren't named, such as most elements' outer s, or in no orbital, as between the atoms. Most metals' empty p shells aren't projected on, so their neighbours' counts and shares take in part of that weight.", "The empty d shell of Cs isn't projected on, so the other atoms' shares take in part of that weight.", "These states are calculated without spin–orbit coupling, which would split Cs 5p.", "The remaining notes are on the crystal's structure and ground state.", "The gap in r²SCAN is typically 20 to 30% too narrow, by our tests."], "structure": {"cell": {"a": 16.128, "b": 4.892, "c": 14.894, "beta": 105.41}, "sites": [["Cs", "8f", 0.1164, 0.0553, 0.3916], ["C", "8f", 0.1352, 0.3239, 0.1341], ["O", "8f", 0.1946, 0.0403, 0.7231], ["O", "8f", 0.245, 0.072, 0.107], ["N", "8f", 0.0355, 0.4104, 0.6388], ["N", "8f", 0.0691, 0.3326, 0.57], ["N", "8f", 0.0767, 0.3715, 0.1807], ["N", "8f", 0.1326, 0.501, 0.0655], ["N", "8f", 0.1953, 0.1044, 0.1564]], "relaxed_in": "r²SCAN", "starting_structure": "a measured one from the Crystallography Open Database"}, "values": {"filled_shells": {"Cs 5p": {"electrons_per_atom": 6.0, "centre_eV": -5.37, "lower_mark_eV": -5.7, "upper_mark_eV": -4.9}, "C 2p": {"electrons_per_atom": 2.1, "centre_eV": -4.46, "lower_mark_eV": -9.7, "upper_mark_eV": -0.2}, "O 2p": {"electrons_per_atom": 4.4, "centre_eV": -2.88, "lower_mark_eV": -7.8, "upper_mark_eV": -0.5}, "N 2p": {"electrons_per_atom": 3.0, "centre_eV": -3.29, "lower_mark_eV": -8.6, "upper_mark_eV": -0.2}}, "shares_within_0.3_eV_of_the_valence_band_top_percent": {"N 2p": 62, "O 2p": 19, "C 2p": 6, "the rest": 12}, "shares_within_0.3_eV_of_the_conduction_band_bottom_percent": {"N 2p": 51, "O 2p": 46, "C 2p": 1, "the rest": 3}, "shares_of_the_highest_filled_state_percent": {"N 2p": 70, "O 2p": 10, "C 2p": 7, "the rest": 14}, "shares_of_the_lowest_empty_state_percent": {"N 2p": 51, "O 2p": 44, "the rest": 4}}, "ground_state": {"method": "r²SCAN", "program": "our DFT code", "energy_above_hull_meV_per_atom": 614, "magnetic_order": "none"}, "notes_on_the_results": {"notes": ["The highest energy at which Cs 5p holds most of the states is −5.10 eV, with no empty range between that and the next filled states."]}, "run_times": {"this_property": ["Our DFT code, r²SCAN single point with density of states (36 atoms, 108 k-points, 576-point k-mesh for the density of states): 2.1 min on 16 vCPUs (AMD EPYC)."]}}